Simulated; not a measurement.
{"formula": "Sr2GaSiP", "space_group": "P2_1/m", "property": "point defect", "of": {"defect": "P vacancy"}, "method": {"name": "DD-RSH-CAM supercell at one k-point, with the atoms held where r²SCAN+rVV10 left them after a search in PBEsol, and corrected for its size", "program": "VASP 6.6.1, with our DFT code for the band gap and the permittivities, and pydefect 0.10.1 for the correction", "known_error": "Seven anion vacancies' levels were 0.2 eV from measured ones on average."}, "notes": ["Charges from +3 to +1 were calculated, in a supercell of 50 atoms whose images lie 10.9 Å apart. There, at one mean-value k-point, away from Γ, VASP relaxed five defect structures with PBEsol, and then, with r²SCAN+rVV10, the best at each charge that the defect held. A relaxation stops, often at its first step in the second functional, once it is predicted to gain under 4 meV more in the first or 8 meV in the second, and that gain is counted. One that runs out of steps may have up to 50 meV left. The size correction (after Kumagai and Oba) uses a static permittivity of 17 to 26 by axis.", "A shallow level's depth isn't the hybrid's own, since the model takes its mass and permittivity from the study in r²SCAN."], "caution": "Some of these results are doubtful; see the notes after them.", "structure": {"cell": {"a": 7.446, "b": 4.199, "c": 9.317, "beta": 107.5}, "sites": [["Sr", "2e", 0.1842, 0.25, 0.4029], ["Sr", "2e", 0.231, 0.25, 0.964], ["Ga", "2e", 0.5024, 0.25, 0.7344], ["Si", "2e", 0.68, 0.25, 0.3004], ["P", "2e", 0.823, 0.25, 0.8232]], "relaxed_in": "r²SCAN+rVV10", "starting_structure": "a calculated one from the Alexandria database"}, "values": {"host_band_gap_eV": 0.42, "stable_charges": [1, 0], "further_charges_may_be_stable": true, "transition_levels": [{"charges": "+1/0", "above_valence_band_eV": 0.41, "below_conduction_band_eV": 0.01, "kind": "shallow donor"}]}, "ground_state": {"method": "r²SCAN+rVV10", "program": "our DFT code", "energy_above_hull_meV_per_atom": 102, "magnetic_order": "none"}, "notes_on_the_results": {"notes": ["VASP then ran DD-RSH-CAM on two of the defect's structures and on the perfect cell, with the atoms held. Those are the states that were stable in r²SCAN or might become so, and the hybrid hasn't tested any other charge. The valence-band top is the perfect cell's highest level, moved by r²SCAN's step from its k-point to the true top, and the gap of 0.4 eV is DD-RSH-CAM's by our DFT code. DD-RSH-CAM's share of exact exchange falls from 100% at short range to 8% at long range, which is the inverse of the crystal's electronic permittivity, and is half way between at 0.4 Å.", "As the Fermi level rises through the gap, the defect's charge goes from +1 to 0. (+1/0) is shallow: no supercell had that charge, and a hydrogen-like model with a calculated band mass of 0.42 free-electron masses binds it by roughly 0.013 eV. No negative state was found to be stable in the gap.", "Counting from the valence-band top, the study from r²SCAN+rVV10's energies, in HSE06's gap of 0.4 eV, has (+1/0) shallow, about 0.013 eV from the conduction-band bottom by a hydrogen-like model.", "At a charge of +1, its nearest Ga (at first 2.28 Å away) moves about 0.35 Å inwards.", "No run was made at a charge of 0, so a deeper state there isn't ruled out. No run was made at a negative charge, since the search stops where PBEsol shows no level of the defect's own for more electrons, so such a state isn't ruled out.", "The remaining notes are on the crystal's structure and ground state.", "In r²SCAN+rVV10, a gap as narrow as this crystal's is often half the real one, or less."]}, "run_times": {"this_property": ["Our DFT code, r²SCAN DFPT permittivity and Born charges with their ground state (10 atoms, 144 k-points, further k-points of its own for the field's response): 2.9 min on 16 vCPUs (Intel Xeon).", "Our DFT code, RPA@r²SCAN dielectric matrix at one q-point with its ground state (10 atoms, 2 k-points, 1,159 empty bands, 150 eV screening cutoff): 27 s on 16 vCPUs (Intel Xeon).", "Our DFT code, DD-RSH-CAM single point (10 atoms, 70 k-points): 4.1 min on 16 vCPUs (Intel Xeon).", "Our DFT code, DD-RSH-CAM's screened stand-in single point with band energies, 4 runs (10 atoms, 70 k-points): from 3.9 min (bands at 3 k-points) to 11 min (bands at 14 k-points) on 16 vCPUs (Intel Xeon), summing to 26 min.", "Our DFT code, r²SCAN single point, 2 runs (10 atoms): 6 s (36 k-points) and 14 s (144 k-points) on 4 vCPUs (AMD EPYC).", "Our DFT code, r²SCAN single point with band energies (10 atoms, 90 k-points, bands at 157 k-points): 9 s on 16 vCPUs (AMD EPYC).", "Our DFT code, r²SCAN single point with band energies, 2 runs (10 atoms): 15 s (90 k-points, bands at 35 k-points) and 36 s (72 k-points, bands at 4 k-points) on 4 vCPUs.", "Our DFT code, HSE06 single point with band energies, 4 runs (10 atoms, 70 k-points): from 1.9 min (bands at 4 k-points) to 9.0 min (bands at 8 k-points) on 16 vCPUs, summing to 18 min.", "Our DFT code, r²SCAN DFPT Γ-point phonons, permittivity and Born charges with their ground state (10 atoms, 144 k-points, further k-points of its own for the field's response): 3.4 min on 16 vCPUs (AMD EPYC).", "pydefect, finite-size charge corrections, 10 runs: 3 s each on 4 vCPUs (AMD EPYC), summing to 30 s.", "Its runs, timed or not, include those on the perfect crystal, and the semilocal search for the defect's structures."]}}